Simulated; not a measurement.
{"formula": "SrCuOSe", "space_group": "P6_3mc", "property": "electric field gradients and quadrupole couplings", "method": {"name": "r²SCAN", "program": "dft", "known_error": "In our tests on 74 crystals, none a known magnet or with a U, 83 quadrupole couplings lay typically 10% from the measured ones, but small ones can be far off, and in four salts with nearly degenerate d orbitals Fe's Mössbauer splittings were mostly 1.6 to 3 times too large."}, "notes": ["The gradients are for atoms at rest. Vzz is the tensor's principal value of largest size. A coupling is the size of eQVzz/h, for the isotope's tabulated quadrupole moment Q (Stone, IAEA, INDC(NDS)-0833, 2021).", "The gradients are those of the magnetic state, whose order, uneven filling of the orbitals or slight distortion can give a site a gradient or an asymmetry that the structure's symmetry forbids. Where it makes a site's atoms differ, the largest is given. An NQR line leaves out the hyperfine field of that order, which would split it.", "The remaining notes are on the crystal's structure and ground state.", "r²SCAN binds monovalent Cu in oxides too weakly against divalent Cu and the metal, by about 0.1 eV for each Cu atom in our test against measurement. So it makes Cu₂O unstable against CuO and Cu, though the real one is stable."], "caution": "Some of these results are doubtful; see the notes after them.", "structure": {"cell": {"a": 3.981, "c": 11.528}, "sites": [["Sr", "2b", "1/3", "2/3", 0], ["Cu", "2a", 0, 0, 0.2225], ["O", "2a", 0, 0, 0.058], ["Se", "2b", "1/3", "2/3", 0.2899]], "relaxed_in": "r²SCAN", "starting_structure": "a calculated one from the Alexandria database"}, "values": {"sites": {"Sr": {"Vzz_1e21_V_per_m2": 9.63, "asymmetry": 0.0, "isotope": "87Sr", "quadrupole_coupling_size_MHz": 71.0, "highest_NQR_line_MHz": 11.8}, "Cu": {"Vzz_1e21_V_per_m2": -1.78, "asymmetry": 0.0, "Vzz_axis": "along c (towards a neighbouring O)", "isotope": "63Cu", "quadrupole_coupling_size_MHz": 9.44, "highest_NQR_line_MHz": 4.72}, "O": {"Vzz_1e21_V_per_m2": 7.26, "asymmetry": 0.0, "isotope": "17O", "quadrupole_coupling_size_MHz": 4.5, "highest_NQR_line_MHz": 1.35}, "Se": {"Vzz_1e21_V_per_m2": -11.7, "asymmetry": 0.0}}}, "ground_state": {"method": "r²SCAN", "program": "dft", "energy_above_hull_meV_per_atom": 104, "magnetic_order": "ferromagnetic", "kind_of_order_is_decided_in_this_method": false}, "notes_on_the_results": {"notes": ["By Löwdin's projections, Cu's d orbitals hold 9.54 electrons, and dxy + dx²−y² − (dxz + dyz)/2 − dz² is +0.12, with z along the axis of Vzz. These counts move charge from anions to cations, so they compare only between sites with like neighbours, and to about 0.03 electron. A positive imbalance makes Vzz more positive, but uneven p orbitals, which aren't counted, often outweigh it.", "At Sr, O and Se, a coarser mesh of k-points may change the gradient by up to a quarter, or by 0.04 × 10²¹ V/m² where it is small.", "The remaining notes are on the crystal's structure and ground state.", "The magnetic order is undecided, since the lowest states are too close to rank with confidence. DFT often gives a metal weak moments that the real one lacks, so this one's may not be real."]}, "run_times": {"this_property": ["r²SCAN single point with electric field gradients, 2 runs (8 atoms, spin-polarised): 43 s (1,536 k-points) and 72 s (3,087 k-points) on 16 vCPUs (AMD EPYC).", "r²SCAN single point (8 atoms, 882 k-points, spin-polarised): 2.2 min on 4 vCPUs (AMD EPYC).", "Together these used 39 vCPU-minutes."]}}